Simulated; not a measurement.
{"formula": "Na3Ca2TaO6", "space_group": "C2/m", "property": "band gap", "method": {"name": "HSE06, without phonons or spin–orbit coupling, but for the values that name the coupling", "program": "dft"}, "notes": ["The change that spin–orbit coupling makes to the gap is from HSE06 made self-consistent with it.", "Coordinates of k are in the reciprocal axes of the conventional cell."], "values": {"band_gap_eV": 5.95, "gap_type": "indirect", "valence_top_at": "zone-boundary point k = (0, 1, 0.5)", "conduction_bottom_at": "zone-boundary point k = (0, 1, 0)", "least_direct_gap_eV": 6.04, "least_direct_gap_at": "zone-boundary point k = (0, 1, 0)", "band_gap_with_spin_orbit_eV": 5.94, "least_direct_gap_with_spin_orbit_eV": 6.03}, "structure": {"cell": {"a": 5.724, "b": 9.915, "c": 5.749, "beta": 109.67}, "sites": [["Na", "2a", 0, 0, 0], ["Na", "4g", 0, 0.3374, 0], ["Ca", "4h", 0, 0.1668, 0.5], ["Ta", "2d", 0, 0.5, 0.5], ["O", "4i", 0.2773, 0, 0.7057], ["O", "8j", 0.2161, 0.3541, 0.712]], "relaxed_in": "r²SCAN", "starting_structure": "a calculated one from the Alexandria database"}, "ground_state": {"method": "r²SCAN", "program": "dft", "energy_above_hull_meV_per_atom": 8, "band_gap_eV": 4.84, "band_gap_with_spin_orbit_eV": 4.82, "magnetic_order": "none"}, "notes_on_the_results": {"notes": ["The remaining notes are on the crystal's structure and ground state.", "The crystal lies 8 meV per atom above another structure of this formula, a measured one (COD 2011430) in space group Fddd."], "on_the_method": {"known_error": "In our tests on 35 oxides of early transition metals to which it gave over 4 eV, HSE06's gap was always wider than the measured one, mostly an edge of absorption, by 1.0 eV on average."}}, "run_times": {"this_property": ["HSE06 single point with band energies, 2 runs (12 atoms): 9 s (3×3×3 k-mesh, bands at 3 k-points) and 26 s (36 k-points, bands at 4 k-points) on 16 vCPUs (Intel Xeon).", "HSE06+SOC single point with band energies (12 atoms, 3×3×3 k-mesh, bands at 3 k-points): 87 s on 16 vCPUs (Intel Xeon).", "Together these used 33 vCPU-minutes."]}}